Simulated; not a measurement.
{"title": "A matched pair for the selective deposition of Al₂O₃: AlMe₃, with no inhibitor, on Mo(110) and on SiO₂", "precursor": "AlMe₃ [trimethylaluminium]", "series": ["Selective deposition: AlMe₃ [trimethylaluminium], with no inhibitor, on two surfaces. The first is each member in turn, and the second is amorphous SiO₂ with 4.1 OH per nm²", "Selective deposition: each precursor, with no inhibitor, on two surfaces. The first is bare Mo(110), and the second is amorphous SiO₂ with 4.1 OH per nm²"], "method": "Plane-wave PAW DFT, on periodic slabs. Learned potentials quenched any glass and proposed the poses and paths, and r²SCAN+rVV10 refined the lowest, so it gives the structures, bond lengths and charges. The other functionals' energies are single points on those structures, with hybrids only where the slab has a gap. A lower pose or path may exist, and only a few sorts of first reaction were searched.", "known_errors": "Such calculations failed our test of whether they predict a measured selectivity. A kinetic rule, which we fixed beforehand, turned their energies into a call of growth on one surface, on the other, or with no selectivity. It was right for 22 of 50 published cases (44%), where always saying “no selectivity” is right for 25. Of the 25 selective cases it got 6 and had 3 backwards, and it called 9 of the other 25 selective. Where all the functionals agreed it was right for 19 of 38. On 24 further cases it got 11, as does that same guess. This tests the slabs, the energies and that rule together, and says nothing of any one energy's accuracy. The simpler comparisons of rates that are given here weren't tested themselves, and neither they nor the methods' agreement should be read as a forecast of whether or where a film grows. Each surface is one small, ideal patch, which is taken to stay as it is. A rate is that of the most reactive site that was found, however scarce, so a face with few such sites can seem as reactive as one with many. Steps, grain boundaries, dirt, later reactions, the precursor's decomposition in the gas and the growth of nuclei are left out, so a ratio of first steps' rates isn't a film's selectivity. This method's transition states missed our check against measurements: r²SCAN+rVV10 put 18 of 19, mostly of small molecules on silicon and metals, lower against the gas than experiments do, and was off by 0.38 eV on average (76% of their mean size, or 3.7 decades in a rate at 250 °C), and rev-vdW-DF2 by 0.30 eV (59%). A second check judged r²SCAN+rVV10's mean errors by pass marks that we fixed beforehand. Its measurements are mostly of small molecules, and its desorptions mostly of weakly bound ones, near 200 K. The 55 free-energy barriers to desorption from metals were 22% off, mostly too high, which passes, but is no better than guessing one value for all (rev-vdW-DF2 was 30% off, mostly too low, and misses). Without Au and Ag r²SCAN+rVV10's error is 32%, which would miss. The 31 on bare oxides and graphite were 18% off, which passes (rev-vdW-DF2 was 29% off, and misses). The 20 prefactors of desorption were 1.5 decades off, mostly too high, which only just passes, but is no better than guessing one value for all. The 16 free-energy barriers to a first reaction on metals were 26% off, mostly too low, which misses (rev-vdW-DF2 was 26% off, mostly too low, and misses). The 14 free-energy barriers to a layer's decomposition on metals were 51% off, mostly too high, which misses, and is no better than guessing one value for all (rev-vdW-DF2 was 50% off, and misses). The worst was four times too high, in a perfect layer that left its fragments no free site, and 3 more layers gave no value. The 10 chances that a precursor reacts at a collision were 4.2 decades off, too high in 8, which misses, and is no better than guessing one value for all (rev-vdW-DF2 was 4.0 decades off, too high in 8, and misses). About half of those references are our estimates from the dose that saturates a face, whereas the calculation is for its best site. The 12 chances that H₂ or CH₄ reacts at a collision with a metal were 1.6 decades off, too high in 12, which passes (rev-vdW-DF2 was 1.0 decades off, too high in 10, and passes). The 43 full layers' densities were 27% off, which misses. On metals the outcome was right for 42 of 43 molecules that react on heating, and 18 of 27 that leave whole, which misses. Another 5 of its slowest cases hadn't ended. No rate was checked for a precursor of Mo, Ru or Hf, on a native oxide, or for any precursor on a layer. The SiO₂ slab isn't in its lowest form. The values here count from the slab as it was prepared, unless they say otherwise.", "definitions": "Energies are electronic ones, in eV, with no zero-point term. A binding energy, a top and a reaction energy count from the surface and the molecule apart, and are negative where they lie lower. A reaction's top is its highest saddle, or what stands in for one, and its products may lie higher still. Its barrier is that top above the whole molecule's bound state, as it's given. No barrier was searched between that state and the gas or a path's start, so the desorption barrier is taken as the binding's size. A reaction's values are those of the site where its path was followed, and its product may lie lower at another. A table of the fastest reaction's rates takes each method's own fastest at each temperature. A star marks what is bound to the surface, and ·H a molecule or ligand that has taken up a hydrogen.", "rates": {"about": "Rates are by transition-state theory, from each named method's energies on r²SCAN+rVV10's structures, with a value for each temperature. The spread is the range of the methods' logarithms. rev-vdW-DF2 and optB88-vdW are close kin, so their agreement shows little. Gases are ideal, with their translation, rigid rotation, symmetry number and spin. Calculated vibrations are r²SCAN+rVV10's harmonic ones, of the whole molecule and of the surface's light atoms that it engages. A small imaginary one counts as real, and any under 50 cm⁻¹ is raised to that. Estimated vibrations come from a rule of ours, which turns a gas's rigid motions into soft vibrations and is fitted to calculated ones, so their prefactors are only typical ones. On 919 calculated states, most of them outside that fit, it misses the free energy's thermal part by 12% on average (about 13-fold in a rate at 280 °C), and by far more with bulky ligands, so it's shifted to match a like calculated state where there is one. Every site is taken to cover 0.2 nm², to match the calculated one, to ignore its neighbours and to trap each molecule that strikes it while it's empty. Desorption follows from that by detailed balance. “At once” marks a constant over kT/h, about 10¹³ s⁻¹, where this theory fails and no spread is given. A reaction's rate is how fast an unreacted site is converted for good, if that were its only reaction. A product can fall back until its by-product leaves, or until a further step uses it up, which is assumed to take a second. Only the time that a site spends unreacted is counted, so a rate can exceed that step's. An H atom that splits off an arriving molecule on a metal is assumed not to return. The rate includes the wait for a molecule, so it can't exceed the collisions, and methods that all reach that limit may still differ on the barrier. Tunnelling, other conformers and a weakly bound molecule's free gliding are left out, so the spread isn't the whole error. These are single steps on an ideal face, and not rates of growth.", "celsius": [150, 250, 350], "pressures_Pa": {"precursor": 10}}, "surfaces": {"Mo(110)": {"is": "bare Mo(110)", "work_function_eV": {"r²SCAN+rVV10": 4.74}}, "SiO₂": {"is": "amorphous SiO₂ with 4.1 OH per nm²", "note": "This is one patch of 1.5 nm² of one glass, whose sites differ from each other and from other patches'. It has strained small rings, and hollows about 5 Å deep.", "slab's_band_edges_from_the_vacuum_eV": {"r²SCAN+rVV10": {"highest_filled": -8.15, "lowest_empty": -1.93}, "HSE06-D3(BJ)": {"highest_filled": -9.09, "lowest_empty": -1.75}}}}, "precursor_on_the_clean_surfaces": {"Mo(110)": {"cell": "1.12 nm², 64 atoms before the gas, 3×3 k-points and 510 eV", "doubts": ["Some of these results are doubtful; see the notes after them."], "whole_molecule": {"held_by": "3 bonds between its Al and the face's Mo and 3 bonds between its C and the face's Mo", "shortest_distances_Å": {"its Al to the face's Mo": 2.7, "its C to the face's Mo": 2.56}, "its_most_stretched_bond": "Al–C, by 3%", "binding_energy_eV": {"r²SCAN+rVV10": -2.16, "rev-vdW-DF2": -1.85, "optB88-vdW": -1.76, "spread": "0.40 eV (19%)"}, "vibrations": "calculated", "desorption": {"log10_prefactor_per_second_at_250_C": 19.6, "log10_rate_constant_per_second": {"r²SCAN+rVV10": [-5.9, -1.0, 2.3], "rev-vdW-DF2": [-2.3, 1.9, 4.8], "optB88-vdW": [-1.2, 2.8, 5.5], "spread": [4.7, 3.8, 3.2]}}}, "fastest_reaction_by_r²SCAN+rVV10_at_250_C": {"equation": "AlMe₃ → C₃H₈Al* + H*, by C–H scission", "doubts": ["Some of these results are doubtful; see the notes after them."], "sort": "scission of one of its C–H bonds", "lengths_at_its_top_Å": {"C–H, parting": 1.68}, "bader_charge_of_the_gas's_atoms_at_its_end_e": -1.0, "barrier_eV": {"r²SCAN+rVV10": 0.53, "rev-vdW-DF2": 0.49, "optB88-vdW": 0.54, "spread": "0.05 eV (9%)"}, "reaction_energy_eV": {"r²SCAN+rVV10": -3.11, "rev-vdW-DF2": -2.76, "optB88-vdW": -2.61, "spread": "0.50 eV (16%)"}, "vibrations": "calculated and estimated", "log10_prefactor_per_second_at_250_C": 13.6, "notes_on_the_results": {"doubts": ["Another proposed path, which might be lower, came to nothing in DFT.", "Its reaction energy is that of a lower form of the product, to which no way was calculated."]}}, "log10_rate_of_the_fastest_reaction_per_site_per_second": {"r²SCAN+rVV10": [4.5, 4.4, 4.4], "rev-vdW-DF2": [4.5, 4.4, 4.4], "optB88-vdW": [4.5, 4.4, 4.4], "spread": [0.0, 0.0, 0.0]}, "other_reactions": [{"equation": "AlMe₃ → AlMe₂* + Me*", "doubts": ["Some of these results are doubtful; see the notes after them."], "r²SCAN+rVV10": {"reaction_energy_eV": -2.7}, "notes_on_the_results": {"doubts": ["Another proposed path, which might be lower, came to nothing in DFT."]}}], "notes_on_the_results": {"doubts": ["The search for poses also met a reacted state (AlMe₃ → AlCH₃* + CH₃* + CH₃*) at about -3.4 eV in r²SCAN+rVV10, below the bound molecule and every product on the surface that is given. No path to it is given, so the molecule may be held more firmly than these values and rates suggest."]}}, "SiO₂": {"cell": "1.45 nm², 101 atoms before the gas, 1×1 k-points and 540 eV", "whole_molecule": {"held_by": "1 bond between its Al and the face's O", "shortest_distances_Å": {"its Al to the face's O": 1.99}, "bader_charge_of_the_bound_molecule_e": 0.03, "binding_energy_eV": {"r²SCAN+rVV10": -1.15, "rev-vdW-DF2": -0.95, "optB88-vdW": -1.08, "HSE06-D3(BJ)": -1.1, "ωB97M-V": -1.09, "spread": "0.20 eV (17%)"}, "vibrations": "calculated", "desorption": {"log10_prefactor_per_second_at_250_C": 18.2, "log10_rate_constant_per_second": {"r²SCAN+rVV10": [5.7, 8.1, 9.7], "rev-vdW-DF2": [8.0, 10.0, 11.3], "optB88-vdW": [6.4, 8.7, 10.2], "HSE06-D3(BJ)": [6.2, 8.5, 10.0], "ωB97M-V": [6.4, 8.6, 10.2], "spread": [2.3, 1.9, 1.6]}}}, "fastest_reaction_by_r²SCAN+rVV10_at_250_C": {"equation": "O–H* + AlMe₃ → O–AlMe₂* + CH₄", "sort": "exchange of its Me with the face's O–H", "lengths_at_its_top_Å": {"O–H, parting": 1.19, "Al–C, parting": 2.09, "H–C, forming": 1.46, "Al–O, forming": 2.98}, "barrier_eV": {"r²SCAN+rVV10": 0.24, "rev-vdW-DF2": 0.16, "optB88-vdW": 0.15, "HSE06-D3(BJ)": 0.22, "ωB97M-V": 0.37, "spread": "0.22 eV (92%)"}, "reaction_energy_with_the_by_product_in_the_gas_eV": {"r²SCAN+rVV10": -2.43, "rev-vdW-DF2": -2.33, "optB88-vdW": -2.48, "HSE06-D3(BJ)": -2.44, "ωB97M-V": -2.39, "spread": "0.15 eV (6%)"}, "the_same_with_the_product_settled_to_a_lower_form_which_the_rates_do_not_use_eV": {"r²SCAN+rVV10": -2.74, "rev-vdW-DF2": -2.54, "optB88-vdW": -2.68, "HSE06-D3(BJ)": -2.66, "ωB97M-V": -2.68, "spread": "0.20 eV (7%)"}, "desorption_barrier_of_the_by_product_eV": {"r²SCAN+rVV10": 0.21, "rev-vdW-DF2": 0.2, "optB88-vdW": 0.3, "HSE06-D3(BJ)": 0.24, "ωB97M-V": 0.22, "spread": "0.10 eV (48%)"}, "vibrations": "calculated", "log10_prefactor_per_second_at_250_C": 12.9}, "log10_rate_of_the_fastest_reaction_per_site_per_second": {"r²SCAN+rVV10": [4.5, 4.4, 4.4], "rev-vdW-DF2": [4.5, 4.4, 4.4], "optB88-vdW": [4.5, 4.4, 4.4], "HSE06-D3(BJ)": [4.5, 4.4, 4.4], "ωB97M-V": [4.5, 4.4, 4.3], "spread": [0.0, 0.0, 0.1]}, "other_reactions": [{"equation": "AlMe₃ → AlC₂H₆* + CH₃*", "r²SCAN+rVV10": {"reaction_energy_eV": -2.67}}]}}, "comparison": {"about": "These are calculated steps on ideal slabs, and no forecast of whether or where a film grows, even where the methods agree. A rule that we built on such steps called 22 of 50 published cases of selective deposition rightly (44%), where always saying “no selectivity” gets 25. What follows comes from the same states as the rates above. The precursor's uptake is how often an empty site gains it for at least a second. Where the bound molecule stays that long, every collision is assumed to count, less any that a calculated saddle before that state turns back. Otherwise it's the collisions times the chance of its likeliest reaction that leaves its central atom there. It has a range where a product can fall back or carry that atom off, or where the whole molecule, if it ignored its neighbours, would fill most sites but leaves within a second, as the further step that uses that state up takes a second or no time. Where r²SCAN+rVV10 has a by-product leave within that second, its calculated exit is the further step, and gives no range.", "log10_of_the_precursor's_uptake_on_Mo(110)_over_that_on_SiO₂": {"r²SCAN+rVV10": [0.0, 0.0, 0.0], "rev-vdW-DF2": [0.0, 0.0, 0.0], "optB88-vdW": [0.0, 0.0, 0.0], "spread": [0.0, 0.0, 0.0]}, "at_250_C": "By r²SCAN+rVV10, on Mo(110) the precursor binds by 2.2 eV and stays, and is assumed to be taken up at every collision, which is an upper limit, as any barrier on its way in is left out. On SiO₂ the precursor is taken up by reacting (O–H* + AlMe₃ → O–AlMe₂* + CH₄), at about 10^4 s⁻¹. Its calculated uptake is within tenfold on the two by all 3 methods. It's over 1 s⁻¹ on both by all 3 methods."}, "run_times": {"about": "Measured hours of all the calculations that this pair draws on, most of which other records share. A card is a GPU.", "programs": ["dft", "dft", "PET-MAD-S 1.6.0", "simple-dftd3 1.7"], "r²SCAN+rVV10": {"core_hours": 244.74}, "rev-vdW-DF2": {"core_hours": 18.3}, "optB88-vdW": {"core_hours": 23.49}, "HSE06-D3(BJ)": {"core_hours": 0.72, "card_hours": 0.05}, "ωB97M-V": {"core_hours": 2.27, "card_hours": 0.08}, "searches, and other runs": {"core_hours": 64.75, "card_hours": 0.04}}}